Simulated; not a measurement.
{"material": "amorphous SiO₂/largely crystalline HfO₂ with an oxide layer of 75% Te and 25% Dy", "family": "dipole layers between amorphous silica and largely crystalline hafnia", "design": {"dopant": "Te", "codopant": "Dy", "share": 25}, "added_cations_1e14_per_cm2": {"Dy": 1.81, "Te": 5.44}, "method": "Learned potentials made this structure. NEP89 quenched the two films, and PET-MAD relaxed them, and then, with every mass set to 25 u, melted the middle of the stack at 5000 K, held it at 3200 K for 4.5 ps, cooled it to 1400 K in 9 ps and then to 100 K, and relaxed it. r²SCAN in our DFT code at 500 eV (PAW, Γ point, dipole correction) then relaxed it for up to 12 steps, towards 0.12 eV/Å. Atoms tagged 0 stayed where the potentials put them, and those tagged 2 moved as one body. The undoped stacks' and crystalline oxides' values were calculated beforehand in our DFT code, with the same PAW files. A threshold shift is the vacuum step of a blank, which is the same stack with a layer of HfO₂, less this stack's. The learned potential is poor for open 4f shells, so it melted Y in place of Dy, and only the DFT relaxation tells the two apart. There Dy is trivalent, with its 4f electrons held in the core, so their levels are left out of the gap.", "check_against_measurements": {"summary": "This method missed its check against measured shifts twice. At first, against the stack with no layer, only three of La, Al, Y, Mg and Sc had the right sign, where four were asked. The blank was brought in after that, and Ti, Ta, Sr and three lanthanides were tried, the last with Y standing in for them in the melt. Differences between layers were then 0.32 V off (root mean square), where 0.25 was allowed and predicting no change gives 0.44. Against the blank, ten of the 11 shifts were too negative, and two of the three measured as positive weren't reproduced. The most negative shift was about twice the largest reported for it, and for the four new elements with negative measured shifts, differences were no better than predicting none. So the check supports a large change's direction, and not its size. Most measured doses are unknown, and two values are inferred from abstracts. The other elements, and the gap, thickness and energy, are unchecked.", "properties": {"threshold shift": {"bar": "missed, with differences between layers 0.32 V off, where 0.25 was allowed and predicting no change gives 0.44, and two of three measured positive shifts not reproduced", "least_change_taken_as_resolved": "0.75 V"}}}, "limits": "There is no silicon channel, gate metal or fixed charge, and the layer was put at the interface by hand. The potentials have no explicit long-range electrostatics. PET-MAD's energies favour large dipoles more than r²SCAN's do, so it probably exaggerates differences between layers. The slab's free faces can set its gap. The melt's height is fixed by an assumed volume for each oxide, which the added thickness mostly repeats.", "caution": "Some of these results are doubtful; see the notes after them.", "zero_of_the_shifts": "The blank only adds HfO₂ to HfO₂, which should shift nothing, yet its vacuum step lies 0.26 ± 0.05 V from that of the stack with no layer, for an unknown cause. So the zero of these shifts is unsure by about that much, and those from the blank were mostly more negative than the measured ones.", "cells": 127, "threshold_shift_V": {"mean": -0.775, "standard_error": 0.076}, "added_thickness_angstrom": {"mean": 3.395, "standard_error": 0.025}, "slab_gap_r2SCAN_plus_HSE06_opening_eV": {"mean": 4.021, "standard_error": 0.078}, "energy_per_cation_from_crystalline_oxide_eV": {"mean": -0.252, "standard_error": 0.037}, "single_cells_shifts_V": [0.95, -0.92, -0.58, -2.37, -1.77, 0.2, -1.34, -1.38, -0.07, -0.84, -2.72, -1.42, -0.98, -1.71, -1.23, 0.18, -1.24, -0.1, -0.19, 0.51, 0.78, -1.58, -0.46, -0.74, -0.99, -0.55, -1.22, -1.64, -1.2, -0.08, -1.07, -2.08, -0.06, 0.37, -0.32, -1.19, -0.24, -0.4, -0.28, -1.51, -0.18, -0.77, -0.38, -1.91, -1.72, -0.61, 0.84, -1.81, -0.48, -1.22, -1.07, -0.04, -1.94, 0.28, -0.82, -1.01, -0.59, -2.37, 0.37, -1.08, -0.96, -1.44, -1.3, -0.44, -1.22, -0.18, 0.13, -0.96, -1.02, -0.2, 0.51, 1.25, 0.15, -0.93, -0.38, 0.75, -0.7, -1.21, -1.06, -0.11, -1.58, -0.96, -2.46, -1.22, -0.85, -1.53, -0.23, -0.74, 0.69, -0.67, -0.25, -0.03, -0.92, -0.92, 0.08, -1.62, -1.05, 0.03, -0.74, -0.91, -3.31, -1.11, -1.02, 0.65, -0.59, -1.63, 0.55, 0.68, -0.83, -0.77, -1.47, -1.12, -1.27, -0.52, -1.78, -1.78, -0.06, -3.11, -1.56, 0.09, 0.78, -0.72, -0.43, -1.91, -1.42, -0.75, -0.81], "report": "Means over 127 cells, each ± its standard error. Learned potentials melted, quenched and relaxed them, and r²SCAN relaxed their middles further.\nLeft out: 1 because an atom of the melt reached an outer face.\nThreshold shift from the blank: −0.77 ± 0.08 V. Single cells scatter by 0.85 V, with quartiles of −1.25, −0.83 and −0.18 V.\nThat is a dipole of −0.28 ± 0.03 D for each added cation, counted positive where the hafnia's side is positive.\nFrom the stack with no layer, the shift would be −0.50 ± 0.08 V. The check against measurements didn't settle which zero is better.\nFormal ionic charges on the same atoms, with no electronic screening, would give −8.48 ± 0.56 V from the blank.\nIn 4 of the cells, HSE06 at fixed atoms moves the shift by −0.03 ± 0.02 V. That isn't included.\nMeasured with Dy alone, in other stacks: about −0.25 V from a 1 nm cap, of which an unknown share reached the interface (Van Elshocht et al., Journal of Vacuum Science and Technology B 27, 209, 2009).\nNo measured shift was compared for Te.\nDy: effective coordination number 5.6, with Dy–O bonds of 2.27 Å. Of its oxygens, 26% also bind Si and 56% Hf. Its depths have a standard deviation of 2.1 Å.\nTe: effective coordination number 3.3, with Te–O bonds of 1.92 Å. Of its oxygens, 24% also bind Si and 54% Hf. Its depths have a standard deviation of 1.8 Å.\nAgainst the stack with no layer, Si–O–Si bridges change by −0.1 ± 0.2 a cell, and oxygens on just one Si by +0.3 ± 0.4. Against the blank, whose HfO₂ itself opens about two bridges, they change by +1.9 ± 0.2 and −3.8 ± 0.4.\nCells with an O–O bond: 1.\nThickness added to the stack with no layer: +3.40 ± 0.02 Å. The melt was held 3.28 Å taller, by an assumed 45.2 Å³ for each added cation with its oxygen, so this thickness mostly repeats an input.\nGap of the whole slab: 4.02 ± 0.08 eV, against 5.09 in the blank. It is r²SCAN's mean of 3.05 eV, plus the 0.97 eV that HSE06 adds in 4 of the cells.\nIn r²SCAN the highest filled state lies 87% on O, 9% on Te, with 35% in the two unmelted outer layers. In r²SCAN the lowest empty state lies 48% on Te, 45% on O, with 2% in the two unmelted outer layers. A state's shares are as our DFT code divides it among the atoms, and another division would give other shares.\nEnergy to take in a cation from Dy₂O₃ (space group 206, relaxed in r²SCAN in VASP) and TeO₂ (space group 61, relaxed in r²SCAN in VASP): −0.25 ± 0.04 eV. It includes what the fast quench leaves in the glass.\nThe learned potential is poor for open 4f shells, so it melted Y in place of Dy, and only the DFT relaxation tells the two apart. There Dy is trivalent, with its 4f electrons held in the core, so their levels are left out of the gap.\nr²SCAN's root mean square force on the melted atoms was 0.28 eV/Å before it relaxed them. The largest force left in a cell has a median of 0.10 eV/Å, and is at most 1.08.", "notes_on_the_results": {"known_limit": "Where our DFT code holds a lanthanide's 4f shell in the core, it uses pslibrary's PAW files with an added f projector. That projector was set by agreement with VASP, so a repeat in VASP isn't wholly independent. "}, "run_times": ["melt and quench of 2 cells with the learned potential PET-MAD, 64 runs (167 atoms): 2,079 to 9,464 s each on 4 vCPUs (AMD EPYC, Intel Xeon).", "r²SCAN relaxation in our DFT code, 127 runs (167 atoms): 166 to 764 s each on 16 vCPUs (AMD EPYC, Intel Xeon).", "HSE06 single point in our DFT code, 4 runs (167 atoms): 463 to 773 s each on 16 vCPUs (AMD EPYC)."]}